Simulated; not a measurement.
{"material": "amorphous SiO₂/largely crystalline HfO₂ with an oxide layer of 75% Sr and 25% Eu", "family": "dipole layers between amorphous silica and largely crystalline hafnia", "design": {"dopant": "Eu", "codopant": "Sr", "share": 75}, "added_cations_1e14_per_cm2": {"Eu": 1.81, "Sr": 5.44}, "method": "Learned potentials made this structure. NEP89 quenched the two films, and PET-MAD relaxed them, and then, with every mass set to 25 u, melted the middle of the stack at 5000 K, held it at 3200 K for 4.5 ps, cooled it to 1400 K in 9 ps and then to 100 K, and relaxed it. r²SCAN in VASP at 420 eV (PAW, Γ point, dipole correction) then relaxed it for up to 12 steps, towards 0.12 eV/Å. Atoms tagged 0 stayed where the potentials put them, and those tagged 2 moved as one body. A threshold shift is the vacuum step of a blank, which is the same stack with a layer of HfO₂, less this stack's. The learned potential is poor for open 4f shells, so it melted Y in place of Eu, and only the DFT relaxation tells the two apart. There Eu is trivalent, with its 4f electrons held in the core, so their levels are left out of the gap. Our DFT code has no PAW file of Eu, Gd or Yb with 4f in the core, so VASP calculated these cells. The undoped ones are our DFT code's.", "check_against_measurements": "This method missed its check: for six elements, differences between mean shifts were 0.32 V off, where 0.25 was allowed and predicting no change gives 0.44. That supports a large change's direction, and not its size. The other quantities are unchecked. No measured shift was compared for Eu. Measured with Sr alone, in other stacks: the most negative of five caps of unknown dose (Kirsch et al., Applied Physics Letters, 2008), whose shifts were 0.25 to 0.6 V in size (Sivasubramani et al., VLSI Symposium 2007).", "limits": "There is no silicon channel, gate metal or fixed charge, and the layer was put at the interface by hand. The potentials have no explicit long-range electrostatics. PET-MAD's energies favour large dipoles more than r²SCAN's do, so it probably exaggerates differences between layers. The slab's free faces can set its gap. The melt's height is fixed by an assumed volume for each oxide, which the added thickness mostly repeats.", "note": "This is one small glass. Its step scatters from glass to glass by 0.6 to 1.2 V, depending on the layer, so only the mean of many is a prediction. A state's shares are of its weight inside VASP's PAW spheres, and another division would give other shares.", "zero_of_the_shifts": "The blank only adds HfO₂ to HfO₂, which should shift nothing, yet its vacuum step lies 0.26 ± 0.05 V from that of the stack with no layer, for an unknown cause. So the zero of these shifts is unsure by about that much, and those from the blank were mostly more negative than the measured ones.", "threshold_shift_of_all_cells_V": {"mean": -1.008, "standard_error": 0.083, "cells": 128, "mean_from_the_stack_with_no_layer": -0.743}, "r2SCAN": {"vacuum_step_hafnia_less_silica_eV": -0.245, "slab_gap_eV": 4.343, "highest_filled_state_shares": {"O": 0.95, "Si": 0.02, "Hf": 0.0, "Eu": 0.0, "Sr": 0.03}, "lowest_empty_state_shares": {"O": 0.57, "Si": 0.34, "Hf": 0.01, "Eu": 0.01, "Sr": 0.08}, "threshold_shift_V": -1.381, "largest_force_left_eV_per_angstrom": 0.198, "dopants": {"Eu": {"effective_coordination_number": 6.06, "oxygen_bond_angstrom": 2.326, "share_of_its_oxygens_on_Si": 0.38, "share_of_its_oxygens_on_Hf": 0.77}, "Sr": {"effective_coordination_number": 5.18, "oxygen_bond_angstrom": 2.535, "share_of_its_oxygens_on_Si": 0.57, "share_of_its_oxygens_on_Hf": 0.53}}, "Si_O_Si_bridges": 41, "oxygens_on_one_Si": 14, "O_O_bonds": 0}, "structure_from_the_learned_potentials": {"cell_angstrom": [10.5, 10.5, 29.0], "elements": "O Si O O O O O O O O O O O Si Si Si O O Si Si O O O O Si Si O Si Si O Si O Si O O O O Si O Si Si O O O Si O O O O O Si O O O O O O O Si O Si O Si O O Si Si Si Si O O O O Hf O O O Hf O O O Hf O O Hf O O Hf Hf O O Hf O O O O Hf O O O O Hf Hf O Hf O Hf Hf O Hf O O O Hf O O Hf O O Hf O O O Hf Hf O Hf O O O O Hf Hf O O Hf O O O O O Hf O O Eu Sr O Sr O O Sr Sr O Sr O O O Sr O Eu O", "tags": "10011000111011110011001000001110011011000111110101101001111000011100110012112122211122112221111112212122222121121222112122112111221221122111222111111111111111111", "positions_angstrom": [[6.014, 8.932, 13.025], [8.002, 7.991, 5.984], [7.133, 3.147, 7.355], [7.815, 6.616, 9.433], [1.374, 6.736, 10.549], [8.863, 3.274, 5.447], [6.727, 7.056, 5.597], [1.797, 2.548, 8.434], [0.388, 8.602, 12.295], [3.407, 8.474, 16.506], [4.295, 4.958, 12.975], [3.029, 1.208, 6.52], [6.177, 9.672, 10.36], [3.369, 0.106, 11.548], [9.052, 5.549, 13.52], [0.92, 1.642, 11.681], [7.755, 9.486, 5.322], [6.931, 1.698, 5.098], [4.583, 4.696, 11.422], [2.623, 7.034, 16.452], [6.109, 5.636, 7.73], [7.339, 0.576, 7.458], [0.669, 4.482, 9.484], [2.779, 5.827, 8.336], [5.842, 5.8, 6.143], [6.678, 1.872, 8.225], [9.803, 2.257, 7.903], [6.895, 0.259, 5.9], [4.861, 9.132, 9.531], [10.354, 4.799, 14.249], [0.692, 6.967, 12.11], [10.271, 7.116, 8.115], [10.006, 3.238, 6.584], [8.349, 9.507, 11.995], [6.616, 0.984, 12.207], [5.298, 10.439, 5.902], [5.605, 5.539, 10.462], [5.838, 1.816, 11.038], [10.113, 4.796, 7.03], [2.876, 5.554, 6.736], [8.895, 7.682, 8.773], [5.427, 3.274, 11.571], [6.883, 2.002, 9.802], [3.598, 9.217, 10.603], [9.737, 9.699, 12.768], [9.697, 6.296, 12.215], [8.03, 8.326, 7.569], [3.135, 4.644, 10.627], [1.516, 6.285, 6.151], [3.26, 0.095, 13.109], [6.758, 9.797, 11.947], [4.183, 9.732, 8.068], [4.418, 1.106, 10.777], [0.881, 2.665, 5.935], [4.234, 6.1, 6.012], [9.479, 8.781, 9.731], [3.524, 5.762, 16.007], [1.76, 6.358, 13.089], [1.997, 5.407, 9.75], [3.01, 3.944, 6.542], [10.464, 6.344, 6.691], [6.355, 4.455, 5.328], [4.367, 0.51, 7.105], [9.228, 4.139, 16.774], [10.485, 2.202, 10.458], [6.224, 6.348, 9.196], [2.219, 2.569, 6.854], [7.271, 3.165, 5.742], [0.363, 2.912, 9.088], [5.258, 7.651, 9.077], [9.401, 7.14, 5.685], [5.075, 1.674, 8.008], [7.476, 2.151, 20.317], [9.193, 10.021, 23.474], [1.971, 9.549, 19.137], [2.195, 7.04, 18.108], [5.692, 8.557, 22.081], [9.237, 5.767, 19.699], [2.192, 0.78, 21.894], [2.193, 3.305, 22.082], [7.443, 0.814, 23.85], [9.098, 0.244, 16.154], [0.228, 9.757, 16.861], [3.608, 2.973, 15.337], [7.442, 7.438, 22.37], [3.941, 6.065, 23.842], [1.14, 7.144, 15.837], [0.436, 2.942, 17.419], [2.193, 10.022, 23.475], [3.944, 8.873, 23.902], [9.191, 0.774, 21.891], [5.688, 1.265, 19.695], [6.015, 4.348, 16.413], [4.334, 10.383, 19.038], [0.437, 1.666, 20.13], [7.126, 10.389, 19.364], [7.484, 3.216, 17.318], [3.943, 0.815, 23.845], [2.193, 8.555, 22.083], [7.744, 9.371, 16.537], [5.693, 6.031, 21.889], [2.099, 5.753, 19.761], [3.942, 2.19, 22.375], [9.192, 3.3, 22.086], [5.693, 4.774, 23.471], [7.44, 3.624, 23.9], [3.941, 7.441, 22.372], [10.134, 5.803, 16.103], [7.442, 8.872, 23.897], [3.882, 8.497, 18.616], [3.886, 2.086, 20.322], [0.444, 3.622, 23.9], [7.871, 4.539, 18.949], [5.694, 10.023, 23.474], [9.194, 8.552, 22.082], [0.44, 6.063, 23.85], [8.994, 0.839, 19.793], [3.739, 7.237, 20.215], [9.196, 6.024, 21.89], [2.327, 0.976, 19.637], [2.187, 6.029, 21.892], [3.943, 3.624, 23.9], [9.501, 6.9, 17.9], [0.446, 8.499, 18.351], [0.442, 7.435, 22.376], [1.256, 4.453, 16.431], [4.128, 3.887, 16.994], [9.534, 9.467, 19.317], [0.443, 8.871, 23.902], [7.442, 6.066, 23.842], [9.093, 1.722, 17.965], [2.192, 4.773, 23.474], [7.441, 2.187, 22.376], [7.68, 7.069, 20.206], [3.503, 4.702, 18.785], [0.443, 2.186, 22.374], [5.692, 3.307, 22.08], [0.226, 1.782, 15.806], [5.61, 2.558, 18.138], [0.471, 4.609, 19.272], [5.695, 0.781, 21.893], [9.193, 4.772, 23.474], [0.44, 0.812, 23.846], [0.475, 7.134, 20.183], [7.551, 8.496, 18.523], [5.901, 3.287, 14.094], [10.35, 0.679, 12.429], [9.42, 2.561, 13.886], [8.675, 6.561, 14.779], [7.939, 4.439, 13.273], [6.461, 7.891, 15.05], [1.202, 9.043, 9.513], [5.593, 7.656, 18.11], [2.302, 0.43, 15.359], [2.198, 2.006, 17.915], [9.44, 9.947, 14.337], [7.757, 1.941, 15.691], [5.727, 5.557, 19.574], [1.93, 0.624, 10.894], [2.261, 4.509, 14.096], [1.399, 2.74, 12.733]]}, "structure_after_r2SCAN": {"cell_angstrom": [10.5, 10.5, 29.0], "elements": "O Si O O O O O O O O O O O Si Si Si O O Si Si O O O O Si Si O Si Si O Si O Si O O O O Si O Si Si O O O Si O O O O O Si O O O O O O O Si O Si O Si O O Si Si Si Si O O O O Hf O O O Hf O O O Hf O O Hf O O Hf Hf O O Hf O O O O Hf O O O O Hf Hf O Hf O Hf Hf O Hf O O O Hf O O Hf O O Hf O O O Hf Hf O Hf O O O O Hf Hf O O Hf O O O O O Hf O O Eu Sr O Sr O O Sr Sr O Sr O O O Sr O Eu O", "tags": "10011000111011110011001000001110011011000111110101101001111000011100110012112122211122112221111112212122222121121222112122112111221221122111222111111111111111111", "positions_angstrom": [[5.867, 8.803, 12.892], [8.002, 7.991, 5.984], [7.133, 3.147, 7.355], [7.822, 6.613, 9.429], [1.387, 6.658, 10.492], [8.863, 3.274, 5.447], [6.727, 7.056, 5.597], [1.797, 2.548, 8.434], [0.371, 8.409, 12.173], [3.378, 8.02, 16.289], [4.376, 4.863, 12.944], [3.029, 1.208, 6.52], [6.18, 9.62, 10.278], [3.349, -0.041, 11.473], [9.005, 5.254, 13.293], [0.891, 1.432, 11.572], [7.755, 9.486, 5.322], [6.931, 1.698, 5.098], [4.607, 4.614, 11.384], [2.579, 6.589, 16.25], [6.109, 5.636, 7.73], [7.339, 0.576, 7.458], [0.662, 4.446, 9.478], [2.779, 5.827, 8.336], [5.842, 5.8, 6.143], [6.678, 1.872, 8.225], [9.803, 2.257, 7.903], [6.895, 0.259, 5.9], [4.858, 9.07, 9.486], [10.309, 4.497, 14.008], [0.675, 6.788, 12.032], [10.271, 7.116, 8.115], [10.006, 3.238, 6.584], [8.262, 9.284, 11.94], [6.59, 0.862, 12.165], [5.298, 10.439, 5.902], [5.626, 5.47, 10.434], [5.819, 1.694, 10.984], [10.113, 4.796, 7.03], [2.876, 5.554, 6.736], [8.895, 7.682, 8.773], [5.363, 3.148, 11.466], [6.904, 1.936, 9.794], [3.6, 9.076, 10.551], [9.704, 9.479, 12.604], [9.679, 6.106, 12.063], [8.03, 8.326, 7.569], [3.147, 4.568, 10.6], [1.516, 6.285, 6.151], [3.208, -0.083, 13.022], [6.703, 9.668, 11.887], [4.183, 9.732, 8.068], [4.405, 0.968, 10.72], [0.881, 2.665, 5.935], [4.234, 6.1, 6.012], [9.494, 8.791, 9.71], [3.478, 5.311, 15.836], [1.736, 6.155, 12.997], [2.015, 5.341, 9.732], [3.01, 3.944, 6.542], [10.464, 6.344, 6.691], [6.355, 4.455, 5.328], [4.367, 0.51, 7.105], [9.153, 3.702, 16.507], [10.479, 2.129, 10.417], [6.236, 6.317, 9.198], [2.219, 2.569, 6.854], [7.271, 3.165, 5.742], [0.356, 2.884, 9.086], [5.25, 7.595, 9.03], [9.401, 7.14, 5.685], [5.075, 1.674, 8.008], [7.447, 1.619, 20.054], [9.176, 9.448, 23.195], [1.96, 9.051, 18.878], [2.183, 6.565, 17.9], [5.676, 7.985, 21.802], [9.229, 5.278, 19.477], [2.176, 0.208, 21.615], [2.177, 2.733, 21.803], [7.427, 0.242, 23.571], [9.055, -0.137, 15.969], [0.137, 9.332, 16.696], [3.639, 2.555, 15.166], [7.425, 6.866, 22.091], [3.925, 5.492, 23.563], [1.07, 6.714, 15.692], [0.394, 2.542, 17.243], [2.177, 9.45, 23.196], [3.928, 8.3, 23.623], [9.174, 0.202, 21.612], [5.667, 0.734, 19.443], [6.018, 3.949, 16.301], [4.325, 9.873, 18.763], [0.422, 1.153, 19.881], [7.135, 9.914, 19.048], [7.476, 2.749, 17.147], [3.927, 0.242, 23.566], [2.177, 7.983, 21.804], [7.672, 8.987, 16.218], [5.677, 5.459, 21.61], [2.081, 5.259, 19.512], [3.926, 1.617, 22.096], [9.176, 2.728, 21.807], [5.676, 4.202, 23.192], [7.423, 3.052, 23.621], [3.925, 6.869, 22.093], [10.042, 5.386, 15.892], [7.425, 8.3, 23.618], [3.849, 7.999, 18.381], [3.866, 1.541, 20.056], [0.428, 3.049, 23.621], [7.889, 4.028, 18.749], [5.677, 9.451, 23.195], [9.178, 7.979, 21.803], [0.424, 5.49, 23.571], [8.981, 0.322, 19.544], [3.728, 6.706, 19.956], [9.18, 5.452, 21.61], [2.297, 0.467, 19.38], [2.171, 5.457, 21.613], [3.927, 3.052, 23.621], [9.469, 6.43, 17.679], [0.424, 8.02, 18.101], [0.426, 6.863, 22.097], [1.158, 4.038, 16.202], [4.166, 3.391, 16.832], [9.538, 8.961, 19.11], [0.427, 8.299, 23.623], [7.426, 5.493, 23.563], [9.078, 1.299, 17.76], [2.176, 4.201, 23.194], [7.425, 1.615, 22.097], [7.66, 6.538, 19.95], [3.466, 4.193, 18.565], [0.427, 1.614, 22.095], [5.676, 2.734, 21.801], [0.175, 1.389, 15.635], [5.577, 2.057, 17.898], [0.45, 4.109, 18.987], [5.679, 0.208, 21.614], [9.176, 4.2, 23.195], [0.424, 0.24, 23.567], [0.455, 6.603, 19.93], [7.547, 7.982, 18.196], [5.914, 3.002, 13.962], [10.272, 0.45, 12.194], [9.383, 2.252, 13.768], [8.569, 6.172, 14.604], [7.926, 4.124, 12.966], [6.22, 7.536, 14.833], [1.242, 8.91, 9.436], [5.533, 7.15, 17.819], [2.278, 0.126, 15.27], [2.142, 1.527, 17.676], [9.498, 9.712, 14.171], [7.707, 1.539, 15.498], [5.721, 5.07, 19.293], [1.928, 0.466, 10.764], [2.241, 4.226, 13.98], [1.4, 2.461, 12.665]]}, "run_times": ["melt and quench of 2 cells with the learned potential PET-MAD, 64 runs (161 atoms): 1,931 to 5,747 s each on 4 vCPUs (AMD EPYC, Intel Xeon).", "r²SCAN relaxation in VASP, 128 runs (161 atoms): 1,063 to 5,224 s each on 16 vCPUs (AMD EPYC, Intel Xeon).", "HSE06 single point in VASP, 4 runs (161 atoms): 1,303 to 2,457 s each on 16 vCPUs (AMD EPYC, Intel Xeon)."]}